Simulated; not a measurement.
{"formula": "Ir2S3", "space_group": "Pbcn", "property": "relaxed structure and ground state", "method": {"name": "OFR2", "program": "VASP 6.6.1", "in_general": "The crystal is relaxed with density functional theory in VASP, a plane-wave PAW code, using OFR2, a meta-GGA functional that takes the density's Laplacian in place of the orbitals' kinetic energy, with spin. DFT starts from a learned potential's guess (PET-MAD or PET-OMat) where that lies near the starting structure, and from the starting structure too where the guess goes far. A few collinear magnetic orders are tried wherever a moment survives, and the relaxation keeps the starting symmetry unless such an order lowers it. All this is at 0 K, for perfectly ordered crystals, without zero-point energy, spin–orbit coupling, a Hubbard U or long-range dispersion forces. VASP gives the energies, forces and stresses, and our own optimiser moves the atoms and the cell, with the stress corrected for the finite cutoff. In our tests 14 of 17 magnets with up to four atoms gave a result, for 4 to 38 core-hours each, and most larger ones hadn't after three hours on 16 CPUs. Its stress missed its energy's slope by enough to move the volumes of elemental H, Mn and Fe by 4 to 5%, and its forces on Zr were noisy by up to 0.08 eV/Å. Two elements that it doesn't take here converged in it to energies that seem too low by over 0.1 eV per atom, and a compound could do the same.", "caveats": ["In our tests this functional took one or more elements, which it isn't run on, to energies that seem too low by over 0.1 eV per atom. A compound could do the same."]}, "values": {"volume_Å3_per_atom": 15.67, "density_g_per_cm3": 10.19, "formation_energy_eV_per_atom": -0.448, "band_gap_eV": 0.86, "least_direct_gap_eV": 0.91, "magnetic_order": "none"}, "structure": {"cell": {"a": 8.471, "b": 6.015, "c": 6.15}, "sites": [["Ir", "8d", 0.1082, 0.2491, 0.0296], ["S", "4c", 0, 0.5448, 0.25], ["S", "8d", 0.1502, 0.1093, 0.3908]], "relaxed_in": "OFR2", "starting_structure": "a calculated one from the Materials Project", "before_relaxation": {"space_group": "Pbcn", "cell": {"a": 8.514, "b": 6.04, "c": 6.175}, "sites": [["Ir", "8d", 0.108, 0.2492, 0.0296], ["S", "4c", 0, 0.5447, 0.25], ["S", "8d", 0.1501, 0.1094, 0.3911]]}}, "notes_on_the_results": {"notes": ["Relaxed Ir₂S₃: space group Pbcn, 20 atoms in the primitive cell, 15.67 Å³ per atom, 10.19 g/cm³", "Neighbours: Ir has 6 S at 2.31 to 2.42 Å [IrS₆ octahedron, angles 78 to 109°]. S1 has 4 Ir (2 at 2.31 and 2 at 2.42 Å). S2 has 4 Ir (1 at 2.35, 1 at 2.38 and 2 at 2.40 Å). The shortest Ir–Ir distance is 3.27 Å.", "Formation energy: −0.448 eV per atom, from fcc Ir (space group Fm-3m) and orthorhombic S₈ (space group Fddd).", "Magnetism: no moments survive from a start with parallel spins.", "Band gap (OFR2): 0.86 eV, indirect, from Γ to a point near k = (0, 0.25, 0). At their nearest, the two edges' k-points lie 0.26 Å⁻¹ apart. The least direct gap is 0.91 eV, at Γ. Here k is in the reciprocal axes of the conventional cell."]}, "run_times": {"this_calculation": ["VASP, OFR2 single point (20 atoms, 3×3×3 k-mesh, spin-polarised, light settings): 5.8 min on 4 vCPUs (AMD EPYC).", "VASP, OFR2 single point, 2 runs (20 atoms): 2.4 min (64 k-points) and 2.5 min (72 k-points) on 16 vCPUs (Intel Xeon).", "The learned potential PET-OMat, finite-difference Hessian to precondition DFT's relaxation (20 atoms): 9 s on 4 vCPUs (Intel Xeon).", "VASP, OFR2 relaxation (20 atoms, 36 k-points, 4 steps): 4.2 min on 16 vCPUs (Intel Xeon).", "VASP, OFR2 single point with band energies (20 atoms, 72 k-points, bands at 129 k-points): 8.9 min on 16 vCPUs (Intel Xeon).", "Together these used 5.2 vCPU-hours."]}}